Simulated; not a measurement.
{"material": "Cr on AlAs(001)", "family": "semiconductors under one contact", "design": {"semiconductor": "AlAs", "face": "(001)", "contact": "Cr"}, "name": "Cr on AlAs(001)", "semiconductor": "AlAs", "semiconductor_face": "(001)", "contact": "Cr", "contact_structure": "bcc", "contact_space_group": "Im-3m", "spin": "none, so any magnetic order is left out", "terminating_element": null, "segregated_element": null, "method": "Periodic cells of alternating semiconductor and contact, each with two interfaces and its own orientation of the contact, which takes the strain. The learned potential PET-MAD chose each cell's endings and arrangement. Our DFT code then relaxed all but the semiconductor's middle in r²SCAN (PAW, 480 eV). A barrier joins r²SCAN's Fermi level to the bulk's HSE06 band edges through the electrostatic potential in that middle, with spin–orbit coupling in the valence edge. It and the interface energy are means of the cell's two interfaces. The interface energy is against the bulk semiconductor and the strained contact, whose strain energy is the learned potential's, at the chemical potentials given, which are in the middle of any range that is left free, and against the pure element for any added atoms. That with no reservoir has each cell at the potentials that favour it least, of those that the two crystals allow. A relaxation has settled once its forces are under 0.12 eV/Å and the next step promises under 0.03 eV, or once they are under 0.35 eV/Å and two steps have gained under 0.03 eV.", "check_against_measurements": {"summary": "The calculated electron barriers were compared with 84 published values, for cleanly laid metals and a few silicides on 16 semiconductors, and their difference between two semiconductors under one contact was 0.42 eV off (root mean square), or 0.38 eV without two partly finished cases. Diamond, SiC, GaN and ZnO were then set aside, as their barriers had been 0.6 to 1.2 eV off in separate checks of changing the contact, and on the other eleven it was 0.30 eV off, against 0.58 eV for predicting none, with barriers that were 0.16 eV too low on average, and nearly 0.4 eV on ZnS, ZnTe and CdTe. The difference between two contacts on one III–V crystal was worse than predicting none, and so was that between two nitrides or other such compounds on Si or Ge. On Ge, counting a later comparison, six of the seven contacts that were calculated under 0.35 eV measure 0.49 to 0.60. The ordered alloys, InAs, GaSb, AlSb, AlP, BP, BAs, BeTe, CdSe, the polar faces of CdS, compound contacts on any of these but Si and Ge, hole barriers, interface energies and the effect of changing the face are unchecked.", "properties": {"electron barrier": {"bar": "missed, with an error in a change of 0.42 eV, against a bar of 0.40 and 1.50 for predicting no change, once two partly finished cases are counted", "least_change_taken_as_resolved": "0.45 eV"}}, "failed": {"a barrier's change between two contacts on one III–V crystal": "an error in a change of 0.22 eV, against a bar of 0.40 and 0.17 for predicting no change", "a barrier's change between two nitrides or other such compounds on Si or Ge": "an error in a change of 0.36 eV, against a bar of 0.40 and 0.26 for predicting no change"}}, "notes": ["arsenic's chemical potential is against its layers as r²SCAN relaxed them, which lie much further apart than in grey arsenic", "every interface is clean and at 0 K; the search lets the outer 3 to 4 Å of each crystal mix, which for a reactive metal can take up most or all of the contact, as that may be only 11 Å thick", "the search is short and can miss the lowest arrangement, and the barriers have no image lowering or band bending", "the k-mesh is shifted to leave out the zone's centre, so states at a band's very edge aren't sampled; a negative barrier means that the Fermi level lies in the band, and its size is rough", "VASP supplied the band edges' small steps from the k-mesh to the true extrema, and the spin–orbit shift"], "caution": "Some of these results are doubtful; see the notes after them.", "electron_barrier_eV": 0.8, "hole_barrier_eV": 1.19, "hse06_band_gap_eV": 1.99, "interface_energy_J_per_m2": 1.95, "interface_energy_with_no_reservoir_J_per_m2": 2.12, "values_are": "means over the cells", "cells_without_a_result": 0, "barrier_standard_error_eV": 0.13, "barrier_standard_error_is": "from these cells' scatter", "chemical_potentials_against_the_elements_eV": {"Al": -0.63, "As": -0.63, "Cr": 0.0}, "cells": [{"contact_face": "(100)", "contact_strains_percent": [0.3, 0.3], "area_angstrom2": 64.4, "formula": "Al30As31Cr73", "electron_barrier_eV": 0.67, "hole_barrier_eV": 1.32, "interface_energy_J_per_m2": 1.75, "depth_of_the_deepest_atom_whose_bonding_differs_from_the_bulks_angstrom": 4.9, "k_mesh": [4, 4, 1], "largest_force_eV_per_angstrom": 0.109, "relaxation_settled": true, "thickest_mixed_layer_angstrom": 0.0, "contact_atoms": 73, "contact_atoms_over_3.6_angstrom_from_the_semiconductors": 45, "structure_from_the_learned_potential": {"lattice_angstrom": [[8.028, 0.0, 0.0], [0.0, 8.028, 0.0], [3.977, -3.91, 33.842]], "species": ["Cr", "Cr", "Cr", "Cr", "Cr", "Cr", "Cr", "Cr", "Cr", "Cr", "Cr", "Cr", "Cr", "Cr", "Cr", "Cr", "Cr", "Cr", "Cr", "Cr", "Cr", "Cr", "Cr", "Cr", "Cr", "Al", "As", "As", "As", "Al", "Al", "Al", "Al", "Al", "As", "As", "As", "As", "Al", "Al", "Al", "Al", "As", "As", "As", "As", "Al", "Al", "Al", "Al", "As", "As", "As", "As", "Al", "Al", "Al", "Al", "As", "As", "As", "As", "Al", "Al", "Al", "Al", "As", "As", "As", "As", "Al", "Al", "Al", "Al", "As", "As", "As", "As", "Al", "Al", "Al", "Al", "As", "As", "As", "As", "Cr", "Cr", "Cr", "Cr", "Cr", "Cr", "Cr", "Cr", "Cr", "Cr", "Cr", "Cr", "Cr", "Cr", "Cr", "Cr", "Cr", "Cr", "Cr", "Cr", "Cr", "Cr", "Cr", "Cr", "Cr", "Cr", "Cr", "Cr", "Cr", "Cr", "Cr", "Cr", "Cr", "Cr", "Cr", "Cr", "Cr", "Cr", "Cr", "Cr", "Cr", "Cr", "Cr", "Cr", "Cr", "Cr", "Cr", "Cr"], "cartesian_positions_angstrom": [[0.025, 7.932, -12.583], [4.032, 7.934, -12.569], [2.026, 1.911, -12.552], [2.021, 5.919, -12.553], [6.048, 5.918, -12.55], [6.045, 1.911, -12.54], [4.034, 3.911, -12.545], [0.022, 3.914, -12.5], [4.031, 5.908, -11.161], [2.024, 7.935, -11.123], [6.045, 7.932, -11.102], [6.044, 3.91, -11.089], [2.029, 3.912, -11.084], [4.032, 1.919, -11.086], [0.026, 5.903, -11.076], [0.023, 1.934, -11.057], [8.031, 7.931, -9.851], [4.041, 7.853, -9.807], [6.016, 5.877, -9.77], [2.079, 5.882, -9.751], [2.039, 1.988, -9.749], [6.03, 1.966, -9.72], [4.04, 3.922, -9.718], [0.014, 3.926, -9.52], [4.069, 6.029, -8.388], [2.057, 7.916, -8.365], [5.994, 7.893, -8.316], [5.958, 3.99, -8.151], [2.091, 3.986, -8.152], [0.045, 6.143, -8.179], [4.009, 1.744, -8.16], [0.05, 1.7, -8.161], [8.018, 3.947, -6.564], [4.01, 4.142, -6.447], [4.002, 6.381, -5.704], [4.023, 1.883, -5.655], [8.028, 6.166, -5.663], [8.028, 1.744, -5.642], [6.021, 2.007, -4.257], [6.021, 6.021, -4.257], [2.007, 2.007, -4.257], [2.007, 6.021, -4.257], [6.021, 4.014, -2.838], [6.021, 0.0, -2.838], [2.007, 4.014, -2.838], [2.007, 0.0, -2.838], [0.0, 0.0, -1.419], [0.0, 4.014, -1.419], [4.014, 0.0, -1.419], [4.014, 4.014, -1.419], [0.0, 2.007, 0.0], [0.0, 6.021, 0.0], [4.014, 2.007, 0.0], [4.014, 6.021, 0.0], [2.007, 6.021, 1.419], [2.007, 2.007, 1.419], [6.021, 6.021, 1.419], [6.021, 2.007, 1.419], [2.007, 0.0, 2.838], [2.007, 4.014, 2.838], [6.021, 0.0, 2.838], [6.021, 4.014, 2.838], [4.014, 4.014, 4.257], [4.014, 0.0, 4.257], [8.028, 4.014, 4.257], [8.028, 0.0, 4.257], [4.014, 6.02, 5.69], [4.014, 2.006, 5.69], [8.028, 6.02, 5.69], [8.028, 2.006, 5.69], [2.007, 6.021, 7.098], [6.021, 6.021, 7.098], [6.021, 2.007, 7.098], [2.007, 2.007, 7.098], [2.011, 4.014, 8.53], [6.025, 8.028, 8.53], [2.011, 8.028, 8.53], [6.025, 4.014, 8.53], [4.019, 4.015, 9.918], [4.019, 0.001, 9.918], [0.005, 4.015, 9.918], [0.005, 0.001, 9.918], [4.001, 6.022, 11.394], [4.001, 2.008, 11.394], [8.015, 6.022, 11.395], [8.015, 2.008, 11.395], [4.009, 4.014, 12.843], [4.01, 8.028, 12.845], [8.023, 0.0, 12.844], [8.023, 4.014, 12.844], [6.01, 6.023, 12.88], [1.997, 6.025, 12.88], [1.997, 2.011, 12.88], [6.01, 2.009, 12.88], [1.995, 0.007, 14.131], [6.008, 4.021, 14.13], [6.008, 0.007, 14.131], [1.995, 4.021, 14.131], [8.016, 2.014, 14.194], [8.016, 6.028, 14.197], [4.002, 6.028, 14.198], [4.002, 2.014, 14.197], [1.995, 2.011, 15.638], [4.001, 4.019, 15.635], [1.995, 6.026, 15.639], [8.015, 0.005, 15.638], [8.015, 4.019, 15.636], [6.008, 6.026, 15.638], [4.001, 0.005, 15.64], [6.008, 2.011, 15.638], [8.015, 6.026, 17.037], [6.007, 4.019, 17.016], [8.015, 2.012, 17.031], [6.007, 0.005, 17.018], [4.001, 6.026, 17.041], [1.994, 4.019, 17.018], [4.001, 2.011, 17.038], [1.994, 0.005, 17.019], [8.014, 0.005, 18.466], [6.006, 6.028, 18.462], [8.014, 4.019, 18.459], [6.006, 2.01, 18.462], [3.999, 0.005, 18.476], [1.993, 6.027, 18.465], [3.999, 4.019, 18.456], [1.993, 2.011, 18.464], [8.013, 2.011, 19.87], [6.002, 0.003, 19.89], [8.014, 6.025, 19.895], [6.003, 4.021, 19.879], [3.999, 2.011, 19.898], [1.996, 0.002, 19.891], [3.998, 6.027, 19.91], [1.995, 4.022, 19.886]]}, "structure_relaxed_in_r2scan": {"lattice_angstrom": [[8.028, 0.0, 0.0], [0.0, 8.028, 0.0], [3.981, -3.924, 33.746]], "species": ["Cr", "Cr", "Cr", "Cr", "Cr", "Cr", "Cr", "Cr", "Cr", "Cr", "Cr", "Cr", "Cr", "Cr", "Cr", "Cr", "Cr", "Cr", "Cr", "Cr", "Cr", "Cr", "Cr", "Cr", "Cr", "Al", "As", "As", "As", "Al", "Al", "Al", "Al", "Al", "As", "As", "As", "As", "Al", "Al", "Al", "Al", "As", "As", "As", "As", "Al", "Al", "Al", "Al", "As", "As", "As", "As", "Al", "Al", "Al", "Al", "As", "As", "As", "As", "Al", "Al", "Al", "Al", "As", "As", "As", "As", "Al", "Al", "Al", "Al", "As", "As", "As", "As", "Al", "Al", "Al", "Al", "As", "As", "As", "As", "Cr", "Cr", "Cr", "Cr", "Cr", "Cr", "Cr", "Cr", "Cr", "Cr", "Cr", "Cr", "Cr", "Cr", "Cr", "Cr", "Cr", "Cr", "Cr", "Cr", "Cr", "Cr", "Cr", "Cr", "Cr", "Cr", "Cr", "Cr", "Cr", "Cr", "Cr", "Cr", "Cr", "Cr", "Cr", "Cr", "Cr", "Cr", "Cr", "Cr", "Cr", "Cr", "Cr", "Cr", "Cr", "Cr", "Cr", "Cr"], "cartesian_positions_angstrom": [[0.026, 7.945, -12.549], [4.035, 7.947, -12.541], [2.027, 1.921, -12.529], [2.025, 5.93, -12.53], [6.051, 5.93, -12.529], [6.049, 1.919, -12.529], [4.037, 3.921, -12.516], [0.026, 3.925, -12.49], [4.037, 5.92, -11.134], [2.032, 7.941, -11.087], [6.035, 7.943, -11.072], [6.042, 3.925, -11.047], [2.032, 3.93, -11.047], [4.041, 1.937, -11.077], [0.028, 5.92, -11.065], [0.024, 1.941, -11.046], [8.025, 7.928, -9.84], [4.053, 7.862, -9.784], [5.995, 5.913, -9.761], [2.102, 5.905, -9.736], [2.048, 1.971, -9.746], [6.031, 1.949, -9.753], [4.043, 3.94, -9.716], [0.016, 3.938, -9.573], [4.077, 6.03, -8.341], [2.063, 7.917, -8.311], [6.011, 7.93, -8.197], [5.976, 3.981, -8.132], [2.062, 3.963, -8.136], [0.042, 6.137, -8.192], [4.016, 1.759, -8.175], [0.052, 1.717, -8.164], [8.003, 3.954, -6.543], [3.998, 4.104, -6.448], [3.998, 6.345, -5.681], [4.019, 1.843, -5.66], [8.03, 6.188, -5.661], [8.032, 1.734, -5.641], [6.021, 2.007, -4.257], [6.021, 6.021, -4.257], [2.007, 2.007, -4.257], [2.007, 6.021, -4.257], [6.021, 4.014, -2.838], [6.021, 0.0, -2.838], [2.007, 4.014, -2.838], [2.007, 0.0, -2.838], [0.0, 0.0, -1.419], [0.0, 4.014, -1.419], [4.014, 0.0, -1.419], [4.014, 4.014, -1.419], [0.0, 2.007, 0.0], [0.0, 6.021, 0.0], [4.014, 2.007, 0.0], [4.014, 6.021, 0.0], [2.007, 6.021, 1.419], [2.007, 2.007, 1.419], [6.021, 6.021, 1.419], [6.021, 2.007, 1.419], [2.007, 0.0, 2.838], [2.007, 4.014, 2.838], [6.021, 0.0, 2.838], [6.021, 4.014, 2.838], [4.014, 4.014, 4.257], [4.014, 0.0, 4.257], [8.028, 4.014, 4.257], [8.028, 0.0, 4.257], [4.014, 6.02, 5.688], [4.014, 2.007, 5.688], [8.028, 6.02, 5.688], [8.028, 2.007, 5.687], [2.007, 6.02, 7.118], [6.02, 6.019, 7.118], [6.021, 2.006, 7.118], [2.007, 2.006, 7.118], [2.007, 4.012, 8.545], [6.021, 8.027, 8.543], [2.007, 8.027, 8.544], [6.021, 4.012, 8.545], [4.014, 4.012, 9.959], [4.014, -0.001, 9.957], [0.0, 4.013, 9.959], [-0.0, -0.001, 9.957], [4.0, 6.02, 11.385], [3.999, 2.005, 11.397], [8.015, 6.021, 11.395], [8.015, 2.005, 11.388], [4.011, 4.02, 12.857], [4.012, 8.02, 12.861], [8.024, 0.004, 12.859], [8.025, 4.011, 12.859], [6.006, 6.018, 12.875], [2.0, 6.02, 12.875], [1.992, 2.01, 12.877], [6.012, 2.005, 12.875], [1.996, 0.003, 14.153], [6.01, 4.014, 14.151], [6.011, 0.003, 14.152], [1.996, 4.014, 14.152], [8.016, 2.008, 14.175], [8.017, 6.022, 14.174], [4.004, 6.023, 14.182], [4.004, 2.007, 14.174], [1.997, 2.009, 15.608], [4.003, 4.017, 15.601], [2.001, 6.022, 15.605], [8.018, -0.0, 15.607], [8.017, 4.018, 15.602], [6.008, 6.022, 15.608], [4.003, 0.002, 15.61], [6.011, 2.008, 15.608], [8.018, 6.023, 16.996], [6.012, 4.017, 16.997], [8.019, 2.009, 16.989], [6.011, 0.002, 17.001], [4.004, 6.024, 17.004], [1.998, 4.017, 16.999], [4.005, 2.008, 16.998], [1.998, 0.002, 17.002], [8.018, 0.003, 18.417], [6.012, 6.024, 18.413], [8.018, 4.016, 18.407], [6.01, 2.007, 18.411], [4.004, 0.002, 18.426], [1.996, 6.024, 18.411], [4.003, 4.016, 18.408], [1.996, 2.007, 18.412], [8.017, 2.009, 19.815], [6.01, 0.003, 19.852], [8.017, 6.023, 19.838], [6.011, 4.017, 19.839], [4.005, 2.009, 19.844], [1.999, 0.003, 19.854], [4.004, 6.023, 19.86], [1.997, 4.016, 19.845]]}}, {"contact_face": "(100)", "contact_strains_percent": [0.3, 0.3], "area_angstrom2": 80.6, "formula": "Al41As45Cr81", "electron_barrier_eV": 0.93, "hole_barrier_eV": 1.06, "interface_energy_J_per_m2": 2.16, "k_mesh": [4, 4, 1], "largest_force_eV_per_angstrom": 0.17, "relaxation_settled": true, "thickest_mixed_layer_angstrom": 0.1, "contact_atoms": 81, "contact_atoms_over_3.6_angstrom_from_the_semiconductors": 41, "structure_from_the_learned_potential": {"lattice_angstrom": [[4.014, 8.028, 0.0], [-8.028, 4.014, 0.0], [3.105, 1.365, 35.221]], "species": ["Cr", "Cr", "Cr", "Cr", "Cr", "Cr", "Cr", "Cr", "Cr", "Cr", "Cr", "Cr", "Cr", "Cr", "Cr", "Cr", "Cr", "Cr", "Cr", "Cr", "Cr", "Cr", "Cr", "Cr", "Cr", "Cr", "Cr", "As", "Cr", "As", "As", "As", "As", "Al", "Al", "Al", "Al", "Al", "Al", "As", "As", "As", "As", "As", "Al", "Al", "Al", "Al", "Al", "As", "As", "As", "As", "As", "Al", "Al", "Al", "Al", "Al", "As", "As", "As", "As", "As", "Al", "Al", "Al", "Al", "Al", "As", "As", "As", "As", "As", "Al", "Al", "Al", "Al", "Al", "As", "As", "As", "As", "As", "Al", "Al", "Al", "Al", "Al", "As", "As", "As", "As", "As", "Al", "Al", "Al", "Al", "Al", "As", "As", "As", "As", "As", "Al", "Al", "Al", "Al", "Al", "As", "As", "As", "As", "As", "Cr", "Cr", "Cr", "Cr", "Cr", "Cr", "Cr", "Cr", "Cr", "Cr", "Cr", "Cr", "Cr", "Cr", "Cr", "Cr", "Cr", "Cr", "Cr", "Cr", "Cr", "Cr", "Cr", "Cr", "Cr", "Cr", "Cr", "Cr", "Cr", "Cr", "Cr", "Cr", "Cr", "Cr", "Cr", "Cr", "Cr", "Cr", "Cr", "Cr", "Cr", "Cr", "Cr", "Cr", "Cr", "Cr", "Cr", "Cr", "Cr", "Cr", "Cr", "Cr", "Cr"], "cartesian_positions_angstrom": [[2.164, 5.093, -15.377], [2.587, 7.912, -15.361], [-3.45, 5.904, -15.335], [-3.05, 8.714, -15.342], [-0.224, 8.332, -15.338], [-0.636, 5.512, -15.326], [-1.038, 2.697, -15.296], [-6.649, 3.497, -15.308], [-6.26, 6.3, -15.297], [-3.846, 3.106, -15.233], [0.973, 6.687, -13.978], [-4.671, 7.505, -13.938], [-4.265, 10.358, -13.93], [-1.84, 7.193, -13.892], [-2.592, 1.512, -13.885], [0.544, 3.903, -13.866], [0.18, 1.083, -13.823], [-2.248, 4.361, -13.814], [-1.434, 9.886, -13.812], [-5.036, 4.656, -13.814], [-3.379, 6.087, -12.606], [2.258, 5.155, -12.618], [2.519, 7.747, -12.599], [-0.627, 5.724, -12.547], [-6.561, 3.34, -12.503], [-1.129, 2.688, -12.498], [-6.331, 6.27, -12.472], [-0.026, 8.255, -12.301], [-3.838, 2.794, -12.252], [-3.311, 8.809, -12.222], [0.566, 4.054, -11.28], [-4.835, 4.788, -11.257], [-0.012, 0.916, -11.154], [-2.185, 4.467, -10.92], [-1.886, 7.141, -10.793], [-2.444, 1.927, -10.133], [2.055, 5.958, -10.166], [-1.462, 10.332, -10.13], [-6.302, 6.022, -9.621], [1.914, 7.947, -8.653], [-1.942, 8.256, -8.643], [-2.033, 3.883, -8.527], [-5.958, 8.118, -8.442], [-6.031, 3.968, -8.342], [-0.003, 8.004, -7.14], [-0.017, 4.031, -7.117], [3.915, 7.995, -7.113], [-3.929, 8.057, -7.121], [-3.981, 4.018, -7.045], [0.008, 10.003, -5.68], [-3.982, 6.054, -5.686], [-4.021, 10.031, -5.673], [-0.014, 1.999, -5.708], [-0.018, 6.027, -5.69], [2.007, 6.021, -4.257], [-2.007, 2.007, -4.257], [-2.007, 6.021, -4.257], [-2.007, 10.034, -4.257], [-6.021, 6.021, -4.257], [2.007, 8.028, -2.838], [-2.007, 4.014, -2.838], [-2.007, 8.028, -2.838], [-6.021, 4.014, -2.838], [2.007, 4.014, -2.838], [-4.014, 8.028, -1.419], [4.014, 8.028, -1.419], [0.0, 4.014, -1.419], [0.0, 8.028, -1.419], [-4.014, 4.014, -1.419], [-4.014, 10.034, 0.0], [0.0, 2.007, 0.0], [0.0, 6.021, 0.0], [-4.014, 2.007, 0.0], [-4.014, 6.021, 0.0], [-2.007, 6.021, 1.419], [-2.007, 10.034, 1.419], [-6.021, 6.021, 1.419], [2.007, 6.021, 1.419], [-2.007, 2.007, 1.419], [-2.007, 8.028, 2.838], [-6.021, 4.014, 2.838], [2.007, 4.014, 2.838], [2.007, 8.028, 2.838], [-2.007, 4.014, 2.838], [0.0, 4.014, 4.257], [0.0, 8.028, 4.257], [-4.014, 4.014, 4.257], [-4.014, 8.028, 4.257], [0.0, 0.0, 4.257], [-0.041, 6.021, 5.696], [-4.015, 2.0, 5.758], [-3.985, 6.026, 5.692], [-4.074, 10.025, 5.657], [0.045, 2.014, 5.651], [-5.99, 6.185, 7.086], [-2.113, 9.986, 7.086], [1.959, 5.871, 7.099], [-1.905, 2.092, 7.105], [-2.018, 5.984, 7.184], [-5.994, 4.105, 8.354], [2.046, 7.946, 8.377], [-2.332, 8.023, 8.611], [-1.609, 4.012, 8.634], [-6.052, 8.033, 8.657], [-3.854, 3.691, 9.393], [-0.081, 8.387, 9.422], [-7.977, 4.027, 9.727], [2.034, 4.062, 11.081], [-3.162, 7.761, 11.134], [-0.89, 1.738, 11.256], [-0.292, 6.942, 11.344], [-2.935, 10.469, 11.364], [-3.575, 5.09, 11.364], [-3.936, 2.032, 11.384], [-0.839, 4.354, 11.456], [2.434, 6.853, 11.559], [-6.303, 5.266, 11.566], [1.35, 8.456, 12.754], [-2.309, 3.282, 12.754], [-5.18, 3.668, 12.775], [-1.504, 8.863, 12.788], [-4.813, 6.507, 12.84], [0.502, 2.89, 12.854], [-4.429, 9.293, 12.854], [-1.931, 6.045, 12.862], [0.909, 5.6, 12.876], [0.069, 0.085, 12.895], [-3.149, 7.668, 14.185], [-3.546, 4.85, 14.188], [-0.332, 7.272, 14.186], [2.07, 4.06, 14.231], [-2.748, 10.482, 14.191], [-1.142, 1.654, 14.213], [-3.968, 2.032, 14.211], [-0.735, 4.468, 14.27], [2.476, 6.863, 14.286], [-6.348, 5.276, 14.283], [-4.752, 6.465, 15.667], [-5.149, 3.654, 15.616], [-1.542, 8.874, 15.622], [-1.943, 6.065, 15.663], [0.467, 2.857, 15.672], [0.06, 0.041, 15.661], [-4.35, 9.273, 15.669], [-2.343, 3.258, 15.63], [1.259, 8.48, 15.623], [0.865, 5.668, 15.678], [2.07, 4.061, 17.075], [-6.355, 5.264, 17.066], [-2.744, 10.474, 17.027], [-3.147, 7.669, 17.056], [-0.745, 4.461, 17.1], [-1.144, 1.657, 17.053], [2.467, 6.874, 17.076], [-3.546, 4.859, 17.048], [-3.949, 2.051, 17.046], [-0.345, 7.273, 17.044], [0.861, 5.676, 18.535], [0.463, 2.865, 18.504], [0.065, 0.049, 18.467], [-4.356, 9.275, 18.507], [-1.946, 6.06, 18.533], [-2.345, 3.258, 18.514], [1.263, 8.482, 18.491], [-4.755, 6.463, 18.524], [-5.149, 3.655, 18.472], [-1.548, 8.865, 18.471]]}, "structure_relaxed_in_r2scan": {"lattice_angstrom": [[4.014, 8.028, 0.0], [-8.028, 4.014, 0.0], [3.124, 1.372, 35.132]], "species": ["Cr", "Cr", "Cr", "Cr", "Cr", "Cr", "Cr", "Cr", "Cr", "Cr", "Cr", "Cr", "Cr", "Cr", "Cr", "Cr", "Cr", "Cr", "Cr", "Cr", "Cr", "Cr", "Cr", "Cr", "Cr", "Cr", "Cr", "As", "Cr", "As", "As", "As", "As", "Al", "Al", "Al", "Al", "Al", "Al", "As", "As", "As", "As", "As", "Al", "Al", "Al", "Al", "Al", "As", "As", "As", "As", "As", "Al", "Al", "Al", "Al", "Al", "As", "As", "As", "As", "As", "Al", "Al", "Al", "Al", "Al", "As", "As", "As", "As", "As", "Al", "Al", "Al", "Al", "Al", "As", "As", "As", "As", "As", "Al", "Al", "Al", "Al", "Al", "As", "As", "As", "As", "As", "Al", "Al", "Al", "Al", "Al", "As", "As", "As", "As", "As", "Al", "Al", "Al", "Al", "Al", "As", "As", "As", "As", "As", "Cr", "Cr", "Cr", "Cr", "Cr", "Cr", "Cr", "Cr", "Cr", "Cr", "Cr", "Cr", "Cr", "Cr", "Cr", "Cr", "Cr", "Cr", "Cr", "Cr", "Cr", "Cr", "Cr", "Cr", "Cr", "Cr", "Cr", "Cr", "Cr", "Cr", "Cr", "Cr", "Cr", "Cr", "Cr", "Cr", "Cr", "Cr", "Cr", "Cr", "Cr", "Cr", "Cr", "Cr", "Cr", "Cr", "Cr", "Cr", "Cr", "Cr", "Cr", "Cr", "Cr"], "cartesian_positions_angstrom": [[2.156, 5.07, -15.361], [2.589, 7.89, -15.332], [-3.451, 5.876, -15.314], [-3.053, 8.692, -15.296], [-0.226, 8.293, -15.298], [-0.656, 5.48, -15.294], [-1.036, 2.666, -15.263], [-6.644, 3.47, -15.294], [-6.26, 6.278, -15.255], [-3.852, 3.071, -15.218], [0.998, 6.643, -13.935], [-4.686, 7.481, -13.928], [-4.268, 10.338, -13.899], [-1.843, 7.161, -13.877], [-2.591, 1.48, -13.853], [0.541, 3.882, -13.798], [0.177, 1.052, -13.771], [-2.254, 4.313, -13.78], [-1.432, 9.852, -13.81], [-5.052, 4.632, -13.777], [-3.396, 6.026, -12.611], [2.215, 5.111, -12.606], [2.566, 7.756, -12.592], [-0.621, 5.666, -12.54], [-6.568, 3.361, -12.492], [-1.1, 2.679, -12.466], [-6.336, 6.239, -12.424], [-0.074, 8.22, -12.364], [-3.852, 2.806, -12.232], [-3.297, 8.773, -12.244], [0.564, 4.025, -11.196], [-4.823, 4.787, -11.206], [0.001, 0.888, -11.106], [-2.167, 4.434, -10.927], [-1.894, 7.055, -10.753], [-2.421, 1.926, -10.098], [2.139, 5.945, -10.168], [-1.453, 10.359, -10.104], [-6.276, 6.07, -9.624], [1.922, 7.932, -8.654], [-1.954, 8.277, -8.663], [-2.029, 3.901, -8.519], [-5.938, 8.136, -8.406], [-6.044, 3.998, -8.334], [-0.016, 8.007, -7.154], [-0.014, 4.033, -7.109], [3.907, 8.004, -7.101], [-3.907, 8.064, -7.096], [-3.978, 4.027, -7.048], [0.004, 10.006, -5.681], [-3.983, 6.054, -5.674], [-4.018, 10.041, -5.658], [-0.015, 2.007, -5.697], [-0.017, 6.032, -5.685], [2.007, 6.021, -4.257], [-2.007, 2.007, -4.257], [-2.007, 6.021, -4.257], [-2.007, 10.034, -4.257], [-6.021, 6.021, -4.257], [2.007, 8.028, -2.838], [-2.007, 4.014, -2.838], [-2.007, 8.028, -2.838], [-6.021, 4.014, -2.838], [2.007, 4.014, -2.838], [-4.014, 8.028, -1.419], [4.014, 8.028, -1.419], [0.0, 4.014, -1.419], [0.0, 8.028, -1.419], [-4.014, 4.014, -1.419], [-4.014, 10.034, 0.0], [0.0, 2.007, 0.0], [0.0, 6.021, 0.0], [-4.014, 2.007, 0.0], [-4.014, 6.021, 0.0], [-2.007, 6.021, 1.419], [-2.007, 10.034, 1.419], [-6.021, 6.021, 1.419], [2.007, 6.021, 1.419], [-2.007, 2.007, 1.419], [-2.007, 8.028, 2.838], [-6.021, 4.014, 2.838], [2.007, 4.014, 2.838], [2.007, 8.028, 2.838], [-2.007, 4.014, 2.838], [0.0, 4.014, 4.257], [0.0, 8.028, 4.257], [-4.014, 4.014, 4.257], [-4.014, 8.028, 4.257], [0.0, 0.0, 4.257], [-0.045, 6.025, 5.682], [-4.024, 2.006, 5.748], [-3.986, 6.028, 5.684], [-4.075, 10.026, 5.655], [0.05, 2.017, 5.636], [-5.992, 6.196, 7.088], [-2.122, 9.985, 7.103], [1.95, 5.879, 7.098], [-1.904, 2.116, 7.08], [-2.018, 6.002, 7.183], [-6.049, 4.113, 8.365], [2.046, 7.984, 8.342], [-2.326, 8.033, 8.633], [-1.662, 4.018, 8.624], [-6.145, 8.04, 8.647], [-3.905, 3.776, 9.426], [-0.068, 8.32, 9.448], [-8.026, 4.033, 9.783], [2.051, 4.027, 11.114], [-3.169, 7.736, 11.19], [-0.883, 1.776, 11.252], [-0.244, 6.875, 11.332], [-2.921, 10.434, 11.314], [-3.568, 5.091, 11.405], [-3.939, 2.019, 11.361], [-0.803, 4.334, 11.427], [2.436, 6.781, 11.554], [-6.282, 5.228, 11.521], [1.342, 8.455, 12.764], [-2.322, 3.263, 12.785], [-5.156, 3.633, 12.786], [-1.482, 8.851, 12.805], [-4.811, 6.5, 12.881], [0.504, 2.876, 12.858], [-4.417, 9.274, 12.863], [-1.902, 6.039, 12.882], [0.903, 5.552, 12.893], [0.075, 0.054, 12.84], [-3.117, 7.649, 14.216], [-3.543, 4.837, 14.172], [-0.308, 7.245, 14.165], [2.084, 4.033, 14.236], [-2.738, 10.462, 14.157], [-1.124, 1.636, 14.174], [-3.953, 2.009, 14.209], [-0.732, 4.444, 14.265], [2.482, 6.839, 14.273], [-6.336, 5.252, 14.268], [-4.742, 6.44, 15.669], [-5.143, 3.634, 15.612], [-1.524, 8.853, 15.617], [-1.932, 6.049, 15.659], [0.473, 2.834, 15.664], [0.072, 0.021, 15.626], [-4.332, 9.253, 15.66], [-2.333, 3.246, 15.633], [1.28, 8.459, 15.622], [0.88, 5.648, 15.668], [2.079, 4.041, 17.04], [-6.338, 5.243, 17.037], [-2.733, 10.466, 16.984], [-3.129, 7.656, 17.042], [-0.74, 4.44, 17.068], [-1.129, 1.633, 17.011], [2.481, 6.852, 17.049], [-3.536, 4.836, 17.009], [-3.937, 2.026, 17.018], [-0.329, 7.251, 17.004], [0.874, 5.651, 18.498], [0.48, 2.846, 18.472], [0.082, 0.033, 18.428], [-4.34, 9.26, 18.479], [-1.933, 6.035, 18.498], [-2.326, 3.24, 18.459], [1.274, 8.451, 18.447], [-4.743, 6.447, 18.496], [-5.136, 3.634, 18.429], [-1.537, 8.84, 18.427]]}}], "notes_on_the_results": {"notes": ["in cell 2 the two interfaces together are rich in the semiconductor's anions, as the search could choose among a face's endings and add atoms; a real contact with fewer to draw on could have another barrier", "the search could add or remove atoms at the chemical potentials given, as if from a reservoir, and the interface energy includes what that gained; had the two crystals been their only source, with pure elements left over, the same cells would give 2.12 J/m², or less if those elements reacted in turn"]}, "run_times": ["structure search with the learned potential PET-MAD, 6 runs (95 to 167 atoms): 469 to 1,002 s each on 16 vCPUs (AMD EPYC).", "r²SCAN relaxation in our DFT code, 2 runs (134 to 167 atoms): 170 to 450 s each on 16 vCPUs (Intel Xeon).", "r²SCAN single point in our DFT code (134 atoms): 1,097 s on 16 vCPUs (Intel Xeon).", "r²SCAN single point in our DFT code (167 atoms): 182 s on 60 vCPUs (AMD EPYC)."]}